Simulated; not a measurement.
{"formula": "TiRuRhGa", "space_group": "F-43m", "property": "phonon spectrum", "method": {"name": "harmonic phonons by finite displacements in r²SCAN", "program": "The DFT code for the forces and phonopy 4.13 for the interpolation, with our own scripts for the force constants and sums", "known_error": "In our tests on crystals that r²SCAN makes metals without moments, the entropy at 298 K was typically 2% from the measured one and at worst 13% too low (13 crystals), the highest optical frequency at Γ, without any longitudinal shift, typically 4% and at worst 14% (14), and the zone's boundary wasn't tested."}, "notes": ["The force constants are from frozen waves at 6 distinct wavevectors, on a superlattice that is at least 12 Å across.", "The electrons are smeared by 0.15 eV, which weakens any anomaly that comes from the Fermi surface.", "The sums over the modes are given whether or not the crystal survives to each temperature, and leave out anharmonicity, thermal expansion and the electrons' part.", "The k-points can move a metal's low modes far: in our tests a denser mesh raised one by half in one metal, and made a large imaginary one real in another.", "An instability that the Fermi surface causes between the calculated wavevectors could be missed, as could a weak one to a uniform strain.", "The Debye temperature is that of a Debye spectrum with the same mean frequency, and can lie far from the usual one, which rests on the sound waves.", "The dispersion's lines are in the reciprocal axes of the conventional cell, and run from Γ up to the wave that doubles the primitive cell. A point with * is interpolated, which is least sure for the lowest branches, and can make a real mode imaginary."], "caution": "Some of these results are doubtful; see the notes after them.", "values": {"has_imaginary_modes": false, "highest_frequency_cm-1": 339, "optical_frequencies_at_gamma_cm-1": [212, 212, 212, 230, 230, 230, 246, 246, 246], "frequencies_at_zone_boundary_cm-1": {"X": [142, 142, 154, 154, 171, 173, 201, 201, 227, 267, 267, 331], "L": [142, 142, 150, 150, 183, 199, 227, 229, 229, 247, 247, 291]}, "dispersion_cm-1": {"(ζ, 0, 0)": {"ζ = 0": [0, 0, 0, 212, 212, 212, 230, 230, 230, 246, 246, 246], "ζ = 1/4*": [49, 49, 86, 200, 200, 212, 225, 230, 230, 250, 250, 276], "ζ = 1/2": [95, 95, 151, 176, 176, 201, 209, 224, 224, 257, 257, 325], "ζ = 3/4*": [132, 132, 154, 154, 177, 184, 207, 211, 211, 264, 264, 339], "ζ = 1": [142, 142, 154, 154, 171, 173, 201, 201, 227, 267, 267, 331]}, "(ζ, ζ, 0)": {"ζ = 0": [0, 0, 0, 212, 212, 212, 230, 230, 230, 246, 246, 246], "ζ = 1/4*": [68, 68, 116, 189, 194, 214, 221, 228, 236, 252, 254, 281], "ζ = 1/2": [108, 121, 157, 176, 196, 196, 211, 211, 233, 251, 269, 295], "ζ = 3/4*": [136, 145, 160, 168, 173, 185, 190, 204, 242, 258, 275, 308], "ζ = 1": [142, 142, 154, 154, 171, 173, 201, 201, 227, 267, 267, 331]}, "(ζ, ζ, ζ)": {"ζ = 0": [0, 0, 0, 212, 212, 212, 230, 230, 230, 246, 246, 246], "ζ = 1/8*": [45, 45, 73, 202, 209, 209, 229, 229, 234, 249, 249, 261], "ζ = 1/4*": [82, 82, 135, 188, 195, 195, 230, 230, 233, 252, 252, 286], "ζ = 3/8*": [114, 114, 172, 174, 174, 195, 225, 230, 230, 249, 249, 294], "ζ = 1/2": [142, 142, 150, 150, 183, 199, 227, 229, 229, 247, 247, 291]}}, "density_of_states": {"bin_width_cm-1": 20, "percent_of_modes": [0, 0, 0, 1, 2, 3, 7, 11, 12, 14, 11, 11, 11, 6, 5, 3, 1]}, "mean_frequency_cm-1": 202, "mean_frequency_by_element_cm-1": {"Ti": 249, "Ru": 189, "Rh": 179, "Ga": 190}, "debye_temperature_of_the_mean_frequency_K": 387, "widest_gap_cm-1": 0, "zero_point_energy_meV_per_atom": 37.5, "vibrational_free_energy_meV_per_atom": {"50 K": 37, "100 K": 35, "200 K": 22, "298 K": -2, "600 K": -118, "1000 K": -331}, "vibrational_entropy_J_per_K_mol_atoms": {"50 K": 1.2, "100 K": 6.9, "200 K": 19.0, "298 K": 27.8, "600 K": 44.5, "1000 K": 57.0}, "isochoric_heat_capacity_J_per_K_mol_atoms": {"50 K": 3.8, "100 K": 13.2, "200 K": 20.8, "298 K": 23.0, "600 K": 24.4, "1000 K": 24.8}, "isochoric_specific_heat_at_298_K_J_per_g_K": 0.286, "mean_on_site_force_constant_N_per_m": {"Ti": 183, "Ru": 225, "Rh": 206, "Ga": 158}, "rms_displacement_along_one_axis_at_298_K_Å": {"Ti": 0.06, "Ru": 0.054, "Rh": 0.056, "Ga": 0.063}, "rms_displacement_along_one_axis_at_0_K_Å": {"Ti": 0.039, "Ru": 0.031, "Rh": 0.032, "Ga": 0.037}}, "structure": {"cell": {"a": 6.054}, "sites": [["Ti", "4a", 0, 0, 0], ["Ru", "4c", 0.25, 0.25, 0.25], ["Rh", "4d", 0.75, 0.75, 0.75], ["Ga", "4b", 0.5, 0.5, 0.5]], "relaxed_in": "r²SCAN", "starting_structure": "a calculated one from the Alexandria database"}, "ground_state": {"method": "r²SCAN", "program": "dft", "energy_above_hull_meV_per_atom": 0, "magnetic_order": "none"}, "notes_on_the_results": {"notes": ["The zone's boundary is listed only where a wave doubles the cell. The softest mode there has 44% of its kinetic energy on Ga, 38% on Rh and 14% on Ru, and moves the atoms mostly across the wavevector. Ga moves furthest.", "The spectrum has no gap wider than 6 cm⁻¹.", "It's calculated as a metal, without LO–TO splitting, so if the real crystal has a gap, the top of each band of modes may be too low."]}, "run_times": {"this_property": ["r²SCAN single point (4 atoms, 3,456 k-points): 11 s on 4 vCPUs (AMD EPYC).", "r²SCAN single point, 18 runs: from 17 s (4 atoms, 3,456 k-points) to 2.1 min (16 atoms, 864 k-points) on 16 vCPUs (AMD EPYC), summing to 21 min.", "phonopy, phonon spectrum and thermal properties from given force constants (4 atoms): 2 s on 4 vCPUs (AMD EPYC).", "phonopy, phonon density of states from given force constants (4 atoms): 2 s on 4 vCPUs (Intel Xeon).", "phonopy, phonon dispersion from given force constants (4 atoms): 2 s on 4 vCPUs (Intel Xeon).", "Together these used 5.7 vCPU-hours."]}}